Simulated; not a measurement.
{"formula": "La2NiPdC", "space_group": "P4/mmm", "property": "plasma frequency and Fermi velocity", "method": {"name": "r²SCAN", "program": "The DFT code and BoltzTraP2 26.3.1", "known_error": "In our tests on 28 metals, its plasma frequencies missed the measured ones by 13% in the median and were mostly too high, most of all in the magnets Fe and FeSn, at 1.7 and 2.6 times the measured."}, "notes": ["BoltzTraP2 interpolated the bands from 195 irreducible k-points. The sums over the Fermi surface are at 300 K, without spin–orbit coupling. The plasma frequency is Drude's, unscreened. All electrons are taken to have one mean free path λ, which isn't calculated. Correlations that make electrons heavier are left out."], "structure": {"cell": {"a": 5.325, "c": 3.617}, "sites": [["La", "2e", 0, 0.5, 0.5], ["Ni", "1a", 0, 0, 0], ["Pd", "1c", 0.5, 0.5, 0], ["C", "1b", 0, 0, 0.5]], "relaxed_in": "r²SCAN", "starting_structure": "a calculated one from the Alexandria database"}, "values": {"plasma_frequency_eV": 3.71, "rms_fermi_velocity_1e5_m_per_s": 4.98, "resistivity_times_mean_free_path_1e-16_ohm_m2": 18.5, "lowest_plasma_frequency_eV": 3.16, "highest_plasma_frequency_eV": 4.63, "resistivity_times_mean_free_path_along_best_axis_1e-16_ohm_m2": 11.7, "resistivity_times_mean_free_path_along_worst_axis_1e-16_ohm_m2": 26.2}, "ground_state": {"method": "r²SCAN", "program": "dft", "energy_above_hull_meV_per_atom": 37, "magnetic_order": "none"}, "notes_on_the_results": {"notes": ["The plasma frequency is 3.16 eV in the ab plane and 4.63 along c, with a root mean square of 3.71. On their own k-mesh, these sums have 0.44 states per eV and atom at the Fermi level.", "The resistivity times λ is 26.2 × 10⁻¹⁶ Ω m² in the ab plane and 11.7 along c, with a harmonic mean of 18.5."]}, "run_times": {"this_property": ["r²SCAN single point with band energies, 3 runs (5 atoms, 432 k-points): from 10 s (bands at 80 k-points) to 22 s (bands at 320 k-points) on 4 vCPUs (AMD EPYC), summing to 45 s.", "BoltzTraP2, band interpolation and Boltzmann transport, 2 runs (5 atoms, 4 bands): 5 s (80 irreducible k-points) and 5 s (195 irreducible k-points) on 4 vCPUs (AMD EPYC).", "Together these used 3.7 vCPU-minutes."]}}